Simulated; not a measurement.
{"formula": "NaZnPOS3", "space_group": "P1", "property": "spin–orbit splittings at the band edges", "method": {"name": "r²SCAN with spin–orbit coupling", "program": "dft", "known_error": "In our tests on 11 semiconductors with no atom heavier than tellurium, r²SCAN's split-off energies were typically 5% under the measured ones (in Carrier and Wei, arXiv:cond-mat/0403409), while its gaps are usually too narrow, and its spin splittings have had only one test against measurement (Sakano et al., arXiv:1205.3005)."}, "notes": ["The bands, and so the gap, were made self-consistent with spin–orbit coupling, with no atom moved.", "Coordinates of k are in the reciprocal axes of the conventional cell.", "The remaining notes are on the crystal's structure and ground state.", "The gap in r²SCAN is typically 20 to 30% too narrow, by our tests."], "structure": {"cell": {"a": 5.583, "b": 5.812, "c": 5.797, "alpha": 63.45, "beta": 63.34, "gamma": 64.79}, "sites": [["Na", "1a", 0, 0, 0], ["Zn", "1a", 0.3581, 0.5196, 0.5985], ["P", "1a", 0.1147, 0.2774, 0.362], ["O", "1a", 0.183, 0.2891, 0.5853], ["S", "1a", 0.0125, 0.9255, 0.5064], ["S", "1a", 0.4447, 0.3355, 0.0099], ["S", "1a", 0.7759, 0.5691, 0.2611]], "relaxed_in": "r²SCAN", "starting_structure": "a calculated one from the Open Quantum Materials Database"}, "values": {"r²SCAN_gap_without_the_coupling_eV": 3.62, "r²SCAN_gap_with_the_coupling_eV": 3.61, "valence_top_at": "near k = (0.52, 0.46, 0.29)", "conduction_bottom_at": "near k = (0.35, −0.22, 0.09)", "valence_spin_splitting_meV": 1, "conduction_spin_splitting_meV": 9}, "ground_state": {"method": "r²SCAN", "program": "dft", "energy_above_hull_meV_per_atom": 58, "magnetic_order": "none"}, "notes_on_the_results": {"notes": ["Without the coupling, neither edge is a threefold level that lies clear of the other bands, so no split-off energy is given.", "Spins at the valence edge: the band's two branches lie 1.3 meV apart. The edge is a valley away from the k-points at which time reversal makes them meet, so it has no linear coefficient.", "Spins at the conduction edge: the band's two branches lie 8.5 meV apart. The edge is a valley away from the k-points at which time reversal makes them meet, so it has no linear coefficient."]}, "run_times": {"this_property": ["r²SCAN+SOC single point with band energies (7 atoms, 4×4×4 k-mesh, with a search for the band edges over many further k-points): 19 s on 16 vCPUs (Intel Xeon)."]}}